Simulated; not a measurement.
{"formula": "Ca2Pd5Zn12", "space_group": "R-3m", "property": "optical response and colour of a metal", "method": {"name": "r²SCAN", "program": "dft", "known_error": "In our tests on 21 metals, its reflectance near 633 nm missed the measured one by 4 percentage points in the median, but by 19 to 28 in copper, TiN and AuAl₂, and in an earlier test by 38 in VN."}, "notes": ["The spectrum is that of independent particles, without local fields or spin–orbit coupling. The free electrons' damping isn't calculated, but taken as 0.1 eV. The transitions between bands are smeared by 0.1 eV, and their lifetimes, which would smooth peaks and dips, are left out.", "A reflectance is a flat surface's at normal incidence, and the colour is that of its mirror reflection in daylight. They and ε are means over polarisations. The film is free-standing and has that mean ε, and the sunlight is AM1.5G. The sphere is far smaller than the wavelength, and a value for a range is a mean over photon energy.", "The lowest plasmon is taken as the first energy at which ε₁ rises through zero with an ε₂ under 2, or under 5 if that zero is sharp. The strongest peak of energy loss can lie far higher. Over 8 eV ε₁ often grazes zero, so the plasmon can be many eV wide, and another zero could have counted. Its energy hasn't been tested against measurement."], "structure": {"cell": {"a": 9.072, "c": 13.028}, "sites": [["Ca", "6c", 0, 0, 0.3314], ["Pd", "6c", 0, 0, 0.1031], ["Pd", "9d", 0.5, 0, 0.5], ["Zn", "18f", 0.2869, 0, 0], ["Zn", "18h", 0.1651, 0.8349, 0.1801]], "relaxed_in": "r²SCAN", "starting_structure": "a calculated one from the Alexandria database"}, "values": {"unscreened_plasma_energy_of_free_electrons_eV": 4.57, "least_unscreened_plasma_energy_over_polarisations_eV": 4.12, "polarisation_of_plasmon_and_onset": "along c", "lowest_plasmon_eV": 11.5, "interband_onset_eV": null, "reflectance_percent": {"450 nm": 62, "550 nm": 73, "633 nm": 75, "650 nm": 75}, "permittivity_at_633_nm": {"ε1": -17, "ε2": 14}, "interband_ε2": {"0.5 eV": 123, "0.75 eV": 76, "1 eV": 49, "1.25 eV": 32, "1.5 eV": 23, "2 eV": 13, "3 eV": 6.8, "5 eV": 5.2}, "plasmonic_quality_−ε1/ε2_at_633_nm": 1.2, "colour_CIELAB": {"L*": 88, "a*": 0, "b*": 8, "C*": 8}, "sunlight_absorbed_by_an_opaque_piece_percent": 26, "daylight_through_a_10_nm_film_percent": 32, "width_of_hyperbolic_range_eV": 0.0, "absorption_of_a_small_sphere_in_water_um2_per_um3": {"400 to 700 nm": 22, "700 to 1350 nm": 3.0}, "mean_interband_ε2_from_800_to_2500_nm": 56}, "ground_state": {"method": "r²SCAN", "program": "dft", "energy_above_hull_meV_per_atom": 66, "magnetic_order": "none"}, "notes_on_the_results": {"notes": ["The free electrons' plasma energy is 4.57 eV (4.1 across c and 5.4 along c). The plasmon is given for light polarised along c, where the crystal conducts best. With the transitions between bands, the lowest plasmon lies at 11.50 eV, where that polarisation's ε₁ rises through zero and ε₂, with the free electrons' part, is 1.3.", "For light polarised along c, the ε₂ of the transitions between bands is already over 1 at 0.3 eV, the lowest energy that is looked at, so no onset is given. A clear window, in which it stays under 1 just above the plasmon, is looked for only where the plasmon lies under 5 eV.", "At 633 nm, depending on the polarisation, it reflects 73% across c and 80% along c, a contrast of 7 points.", "The absorption of a small sphere of it in water has no strong, clear peak between 0.5 and 5 eV, but rises to 100 μm² per μm³ by 5 eV. The sphere's plasmon needs ε₁ near −3.5 and a small ε₂."]}, "run_times": {"this_property": ["r²SCAN single point with independent-particle optics (19 atoms, 200 k-points, 257 bands, k·p interpolation between the k-points): 3.8 min on 4 vCPUs (AMD EPYC)."]}}